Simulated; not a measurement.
{"formula": "Sr2Co(BO3)2", "space_group": "C2/m", "property": "Bader charges", "method": {"name": "r²SCAN+U (U = 2.3 eV on Co), with Bader's analysis of the density", "program": "our DFT code", "known_error": "In our tests on over 100 crystals, our DFT code's and VASP's mean charges of an element differed by 0.01 e in the median, and by about 0.3 e at most, in perchlorates, where our DFT code's match a calculation with all the electrons."}, "notes": ["A Bader charge is not an oxidation state: in a salt it's usually smaller, and in an alloy it also counts how the atoms share the space.", "Our own script averages the atoms' charges, and gives any maximum of the density on a bond between two like atoms of a non-metal or metalloid to those atoms.", "The remaining notes are on the crystal's structure and ground state.", "In our tests on oxides, the gap in r²SCAN with a U missed measured ones by 0.5 eV on average, and was about as often too wide as too narrow.", "r²SCAN+U can choose the wrong magnetic order, or give one to a crystal that really has none."], "structure": {"cell": {"a": 9.06, "b": 5.142, "c": 6.119, "beta": 118.12}, "sites": [["Sr", "4i", 0.2077, 0, 0.6862], ["Co", "2a", 0, 0, 0], ["B", "4i", 0.4407, 0, 0.2377], ["O", "4i", 0.2721, 0, 0.1599], ["O", "8j", 0.0285, 0.269, 0.2752]], "relaxed_in": "r²SCAN+U (U = 2.3 eV on Co)", "starting_structure": "a calculated one from the Open Quantum Materials Database"}, "values": {"mean_charges_e": {"Sr": 1.64, "Co": 1.44, "B": 2.39, "O": -1.58}, "mean_basin_volumes_Å3": {"Sr": 15.7, "Co": 9.2, "B": 1.6, "O": 13.7}}, "ground_state": {"method": "r²SCAN+U", "program": "our DFT code", "energy_above_hull_meV_per_atom": 0, "magnetic_order": "antiferromagnetic"}, "run_times": {"this_property": ["Our DFT code, r²SCAN+U single point with Bader charges (22 atoms, 168 k-points, spin-polarised): 37 s on 16 vCPUs (AMD EPYC)."]}}